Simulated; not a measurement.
{"formula": "Ba8Pd3Au", "space_group": "R-3m", "property": "Mössbauer parameters", "of": {"nucleus": "197Au"}, "method": {"name": "r²SCAN+rVV10", "program": "dft", "known_error": "Those of linear gold(I) were 11 to 38% too small, and those of square-planar gold(III) up to 1.9 mm/s off, most of all where the measured one is near zero. These runs use the DFT code's usual PAW data, as the ground state did."}, "notes": ["The hyperfine field rests on the calculated magnetic order, leaves out its orbital and dipolar parts, which can be as large, and isn't given as a value. It has hardly been tested at this nucleus, and may be several times off.", "Spin–orbit coupling is left out, which can move the gradients at and beside Au. In our tests it moved some heavy elements' by next to nothing, and Bi's in Bi₂Se₃ by over half.", "The gradients are those of the magnetic state, whose order, uneven filling of the orbitals or slight distortion can give a site a gradient or an asymmetry that the structure's symmetry forbids.", "The line was fitted to shifts from −1.47 to +2.45 mm/s, so one outside that range may be further off."], "caution": "The crystal's structure or ground state is in some doubt; see the notes after the results.", "structure": {"cell": {"a": 9.25, "c": 21.79}, "sites": [["Ba", "6c", 0, 0, 0.2454], ["Ba", "18h", 0.1624, 0.8376, 0.0877], ["Pd", "9d", 0.5, 0, 0.5], ["Au", "3b", 0, 0, 0.5]], "relaxed_in": "r²SCAN+rVV10", "starting_structure": "a calculated one from the Alexandria database"}, "values": {"sites": {"Au": {"isomer_shift_mm_per_s": null, "quadrupole_splitting_mm_per_s": -0.66, "Vzz_1e21_V_per_m2": -6.19, "asymmetry": 0, "Vzz_axis": "along c", "contact_hyperfine_field_T": null}}}, "ground_state": {"method": "r²SCAN+rVV10", "program": "dft", "energy_above_hull_meV_per_atom": 3, "magnetic_order": "ferromagnetic", "kind_of_order_is_decided_in_this_method": false}, "notes_on_the_results": {"notes": ["The parameters are for atoms at rest. Velocities are for the γ ray of 77.3 keV. The splitting has the sign of eQVzz, for the ground level's tabulated quadrupole moment Q of +547 mb (Stone, IAEA, INDC(NDS)-0833, 2021).", "At Au the isomer shift comes out as +8.95 mm/s.", "At Au the calculation gives a contact hyperfine field of +53.7 T, counted as positive along the crystal's net spin moment.", "The isomer shift is against a source in Pt, from the density at the nucleus by a straight line that is fitted to the measured shifts of 12 sites. It misses those by nearly a fifth of their range, so the shift isn't given as a value.", "The remaining notes are on the crystal's structure and ground state.", "The magnetic order is undecided, since no order with opposed spins was tried. DFT often gives a metal weak moments that the real one lacks, so this one's may not be real."]}, "run_times": {"this_property": ["r²SCAN+rVV10 single point with electric field gradients (12 atoms, 7×7×7 k-mesh, spin-polarised): 72 s on 16 vCPUs (Intel Xeon).", "r²SCAN+rVV10 single point with electric field gradients on a coarser k-mesh as a check (12 atoms, 243 k-points, spin-polarised): 7.8 min on 4 vCPUs (Intel Xeon).", "Together these used 50 vCPU-minutes."]}}